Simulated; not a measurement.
{"formula": "LaBi3Te6", "space_group": "P2_1/m", "property": "point defect", "of": {"defect": "Sn on Bi's site", "site": ["Bi", "2e", 0.6028, 0.25, 0.1483]}, "method": {"name": "DD-RSH-CAM supercell at one k-point, with the atoms held where r²SCAN+rVV10 left them after a search in PBEsol, and corrected for its size", "program": "VASP 6.6.1, with our DFT code for the band gap and the permittivities, and pydefect 0.10.1 for the correction", "known_error": "Seventeen donors' levels were 0.19 eV from measured ones on average, but the six deeper than 0.1 eV were 0.4 off and the worst 1.7."}, "notes": ["Only the nearest neighbours are listed, so longer bonds may be left out.", "The remaining notes are on the crystal's structure and ground state.", "The ground state's band edges weren't searched for again with spin–orbit coupling, so its gap with that may be too wide. The ground state's two gaps alone don't show whether spin–orbit coupling has inverted the bands.", "Without spin–orbit coupling, the gap in r²SCAN+rVV10 of a compound of Pb, Bi or Po can be far wider than the real one, as it is in PbTe and Bi₂Te₃.", "With spin–orbit coupling a gap in r²SCAN+rVV10 is usually too narrow, unless the bands are inverted, so it needn't be nearer the real one than the gap without."], "caution": "Some of these results are doubtful; see the notes after them.", "values": {"host_band_gap_eV": 1.07, "stable_charges": [0, -1], "transition_levels": [{"charges": "0/-1", "above_valence_band_eV": null, "below_conduction_band_eV": null}]}, "structure": {"cell": {"a": 13.141, "b": 4.403, "c": 13.132, "beta": 110.34}, "sites": [["La", "2e", 0.1959, 0.25, 0.0437], ["Bi", "2e", 0.3423, 0.25, 0.4501], ["Bi", "2e", 0.6028, 0.25, 0.1483], ["Bi", "2e", 0.9598, 0.25, 0.6953], ["Te", "2e", 0.1217, 0.25, 0.4759], ["Te", "2e", 0.2342, 0.25, 0.8005], ["Te", "2e", 0.5626, 0.25, 0.3862], ["Te", "2e", 0.6011, 0.25, 0.9201], ["Te", "2e", 0.7577, 0.25, 0.7478], ["Te", "2e", 0.9721, 0.25, 0.1081]], "relaxed_in": "r²SCAN+rVV10", "starting_structure": "a calculated one from the Alexandria database"}, "ground_state": {"method": "r²SCAN+rVV10", "program": "our DFT code", "energy_above_hull_meV_per_atom": 27, "magnetic_order": "none"}, "notes_on_the_results": {"notes": ["Those differ slightly, which adds to the error of any difference between the runs, and can by itself fail a check.", "Charges from +1 to −1 were calculated, in a supercell of 60 atoms whose images lie 13.1 Å apart. There, at one mean-value k-point, away from Γ, VASP relaxed ten defect structures with PBEsol, and then, with r²SCAN+rVV10, the best at each charge that the defect held. A relaxation stops, often at its first step in the second functional, once it is predicted to gain under 4 meV more in the first or 8 meV in the second, and that gain is counted. One that runs out of steps may have up to 50 meV left. The size correction (after Kumagai and Oba) uses a static permittivity of 25 to 43 by axis. Of three sites it is on the one that is lowest at a charge of −1, by 0.06 and 0.13 eV in PBEsol. Its other charges were started only there, and on another site its levels may differ.", "VASP then ran DD-RSH-CAM on two of the defect's structures and on the perfect cell, with the atoms held. Those are the states that were stable in r²SCAN or might become so, and the hybrid hasn't tested any other charge. The valence-band top is the perfect cell's highest level, moved by r²SCAN's step from its k-point to the true top, and the gap of 1.1 eV is DD-RSH-CAM's by our DFT code. These values leave out spin–orbit coupling, which narrows the ground state's gap by 0.79 eV. DD-RSH-CAM's share of exact exchange falls from 100% at short range to 6% at long range, which is the inverse of the crystal's electronic permittivity, and is half way between at 0.4 Å.", "A carrier is widely spread in the hybrid. In so small a cell its exchange with itself and the size correction then make its level too deep, so that isn't settled. In our tests such acceptors came out 0.15 to 0.35 eV deeper than measured.", "As the Fermi level rises through the gap, the defect's charge goes from 0 to −1. (0/−1) isn't settled, and came out 0.09 eV above the valence-band top and 0.98 eV below the conduction-band bottom. No positive state was found to be stable in the gap.", "Counting from the valence-band top, the study from r²SCAN+rVV10's energies, in HSE06's gap of 1.1 eV, has (0/−1) shallow, under 0.01 eV from the valence-band top by a hydrogen-like model.", "At a charge of −1, it has 6 Te at 2.99 to 3.35 Å, where Bi had 6 Te at 2.98 to 3.34 Å. At a charge of 0, with one unpaired electron and 41% of the atoms' spin on one Sn and three Te, it has 6 Te at 2.98 to 3.34 Å, where Bi had 6 Te at 2.98 to 3.34 Å.", "At a charge of 0 a carrier has a wide orbital, which in so small a cell gains up to 0.10 eV too much by exchange with itself, so it may be bound that much less."]}, "run_times": {"this_property": ["Our DFT code, r²SCAN DFPT permittivity and Born charges with their ground state (20 atoms, 36 k-points, 256-point k-mesh for the field's response in a reduced basis): 14 min on 16 vCPUs (AMD EPYC).", "Our DFT code, RPA@r²SCAN dielectric matrix at one q-point with its ground state (20 atoms, 2 k-points, 2,972 empty bands, 100 eV screening cutoff): 4.3 min on 16 vCPUs (AMD EPYC).", "Our DFT code, DD-RSH-CAM single point (20 atoms, 18 k-points): 7.7 min on 32 vCPUs (Intel Xeon).", "Our DFT code, DD-RSH-CAM's screened stand-in single point with band energies (20 atoms, 18 k-points, bands at 5 k-points): 6.1 min on 32 vCPUs (Intel Xeon).", "Our DFT code, r²SCAN single point (20 atoms, 18 k-points): 17 s on 4 vCPUs (AMD EPYC).", "Our DFT code, r²SCAN single point (20 atoms, 56 k-points): 16 s on 16 vCPUs (AMD EPYC).", "Our DFT code, r²SCAN single point with band energies, 4 runs (20 atoms): from 13 s (36 k-points, bands at 4 k-points) to 28 s (18 k-points, bands at 45 k-points) on 16 vCPUs (AMD EPYC), summing to 90 s.", "Our DFT code, HSE06 single point with band energies (20 atoms, 18 k-points, bands at 3 k-points): 6.2 min on 32 vCPUs (AMD EPYC).", "Our DFT code, r²SCAN DFPT Γ-point phonons, permittivity and Born charges with their ground state (20 atoms, 36 k-points, 256-point k-mesh for the field's response in a reduced basis): 54 min on 16 vCPUs (AMD EPYC).", "Our DFT code, r²SCAN DFPT permittivity and Born charges with their ground state (20 atoms, 140 k-points, further k-points of its own for the field's response): 6.6 min on 16 vCPUs (AMD EPYC).", "pydefect, finite-size charge corrections, 10 runs: 2 to 3 s each on 4 vCPUs (Intel Xeon), summing to 21 s.", "Its runs, timed or not, include those on the perfect crystal, and the semilocal search for the defect's structures."]}}